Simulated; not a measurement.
{"formula": "Mn3Al2Si3O12", "space_group": "Ia-3d", "property": "the elastic constants, and the bulk, shear and Young's moduli", "method": {"name": "small strains, starting from the crystal as relaxed in revPBE", "program": "our DFT code", "run_in": "revPBE", "as_run": ["Our DFT code strained the relaxed crystal, in revPBE."], "in_general": "The cell is strained slightly along each independent direction, its atoms are relaxed, and the elastic constants are read from the stresses, in the ground state's own method and magnetic order. The moduli are Hill's means for a dense polycrystal at 0 K. They say how a perfect crystal gives at first, and nothing of when it yields or breaks. Our DFT code, VASP or ABINIT gives the forces and stresses, and our own scripts fit the constants to them. Outside our DFT code they also relax the atoms, and they correct VASP's stress for its cutoff."}, "notes": ["Our DFT code strained the relaxed crystal, in revPBE."], "structure": {"cell": {"a": 11.812}, "sites": [["Mn", "24c", 0.125, 0, 0.25], ["Al", "16a", 0, 0, 0], ["Si", "24d", 0.375, 0, 0.25], ["O", "96h", 0.0346, 0.0463, 0.6525]], "relaxed_in": "revPBE", "starting_structure": "a measured one from the Crystallography Open Database"}, "values": {"bulk_modulus_in_GPa": 149, "shear_modulus_in_GPa": 77, "Young's_modulus_in_GPa": 196}, "notes_on_the_results": {"notes": ["Elastic constants in GPa (atoms relaxed under strains of about 1%, averaged over magnetic domains): C₁₁ = 254, C₁₂ = 96.2, C₄₄ = 75.1.", "A polycrystal, by Hill's mean: bulk modulus 149 GPa, shear modulus 76.6 GPa, Young's modulus 196 GPa, Poisson's ratio 0.28."]}, "run_times": {"this_calculation": ["Our DFT code, revPBE relaxation in a fixed cell for the elastic constants, 5 runs (80 atoms, 3×3×3 k-mesh, spin-polarised): from 96 s (4 steps) to 3.3 min (6 steps) on 16 vCPUs (AMD EPYC), summing to 12 min."]}}